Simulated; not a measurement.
{"formula": "TaPd5", "space_group": "Cmmm", "property": "relaxed structure and formation energy", "method": {"name": "r²SCAN", "program": "dft", "known_error": "On alloys and other crystals with few anions or none in our tests, it missed measured formation enthalpies by 0.05 eV per atom and volumes by 1.5% on average. Its competing phases and elements may have used one too. Put on one zero, their energies agreed within 0.13 meV per atom in nine of ten, but about one magnetic run in fifty ended in another state."}, "notes": ["A learned potential took the relaxation's first steps, and DFT finished it. No distortion of lower symmetry was looked for, except any that an order of spins or orbitals brings, so the crystal may be unstable against one.", "The values with spin–orbit coupling rest on a further run, with no atom moved. All the others leave it out.", "The hull is built from a list of measured and predicted phases of these elements, in the same method. Most of those were relaxed by a learned potential and then loosely by DFT, which in a few left the potential's cell as it was.", "In our tests the cohesive energies of 22 transition metals missed by 0.4 eV per atom on average, and a compound carries its elements' errors in proportion.", "The states at the Fermi level are averaged over about 0.1 eV.", "A label such as Pd1 counts that element's sites, in the structure's order.", "The formation energy is relative to bcc Ta and fcc Pd (ferromagnetic in r²SCAN, unlike the real metal; the moments lower it by about 10 meV per atom).", "Our list of phases has no other structure of this formula, so none was compared."], "values": {"formation_energy_eV_per_atom": -0.4, "energy_above_hull_meV_per_atom": 0, "cohesive_energy_eV_per_atom": 5.14, "band_gap_eV": 0.0, "states_at_fermi_level_per_eV_per_atom": 0.47, "unenhanced_sommerfeld_coefficient_mJ_per_K2_per_mol_of_atoms": 1.12, "density_g_per_cm3": 13.01, "volume_Å3_per_atom": 15.17, "magnetic_order": "none", "formation_energy_with_spin_orbit_eV_per_atom": -0.4, "band_gap_with_spin_orbit_eV": 0.0, "states_at_fermi_level_with_spin_orbit_per_eV_per_atom": 0.48, "dimensions_of_bonding": 3, "is_polar": false, "nearest_neighbours_Å": {"Pd–Pd": 2.71, "Ta–Pd": 2.71}, "neighbours": {"Ta": "12 Pd (4 at 2.71, 4 at 2.75 and 4 at 2.80 Å) [cuboctahedron]", "Pd1": "8 Pd (4 at 2.71 and 4 at 2.74 Å) and 4 Ta at 2.80 Å [cuboctahedron]", "Pd2": "2 Ta at 2.71 Å and 10 Pd at 2.71 to 2.89 Å [cuboctahedron]", "Pd3": "10 Pd at 2.74 to 2.86 Å and 2 Ta at 2.75 Å [cuboctahedron]"}, "shortest_distances_of_other_pairs_Å": {"Ta–Ta": 3.95}, "lowest_mixture_of_other_formulas": [{"formula": "TaPd8", "space_group": "I4/mmm", "share_of_atoms": 0.6, "formation_energy_eV_per_atom": -0.328, "structure_is_from": "OQMD"}, {"formula": "TaPd3", "space_group": "I4/mmm", "share_of_atoms": 0.4, "formation_energy_eV_per_atom": -0.481, "structure_is_from": "the Materials Project"}], "energy_above_that_mixture_meV_per_atom": -11}, "structure": {"cell": {"a": 3.951, "b": 11.634, "c": 3.96}, "sites": [["Ta", "2a", 0, 0, 0], ["Pd", "2c", 0.5, 0, 0.5], ["Pd", "4i", 0, 0.3407, 0], ["Pd", "4j", 0, 0.1637, 0.5]], "relaxed_in": "r²SCAN", "before_relaxation": {"source": "a calculated one from the Alexandria database", "space_group": "Cmmm", "cell": {"a": 3.99, "b": 11.733, "c": 3.997}, "sites": [["Ta", "2a", 0, 0, 0], ["Pd", "2c", 0.5, 0, 0.5], ["Pd", "4i", 0, 0.3406, 0], ["Pd", "4j", 0, 0.1638, 0.5]]}}, "notes_on_the_results": {"notes": ["The relaxed crystal is itself among the listed phases, one from Alexandria.", "No lower state came from starting with parallel or opposed spins."]}, "run_times": {"relaxation_and_ground_state": ["The learned potential PET-MAD, first guess at the structure, which DFT may not use (6 atoms): 12 s on 4 vCPUs (AMD EPYC).", "r²SCAN single point, 12 runs: from 5 s (6 atoms, 324 k-points, light settings) to 20 s (12 atoms, 189 k-points, spin-polarised, light settings) on 4 vCPUs (AMD EPYC), summing to 2.2 min.", "r²SCAN single point, 2 runs (12 atoms, spin-polarised, light settings): 10 s (200 k-points) and 12 s (270 k-points) on 16 vCPUs (AMD EPYC).", "r²SCAN relaxation (6 atoms, 400 k-points, 6 steps): 25 s on 4 vCPUs (AMD EPYC).", "r²SCAN single point with band energies (6 atoms, 480 k-points, bands at 375 k-points): 8 s on 16 vCPUs (AMD EPYC).", "r²SCAN single point with density of states (6 atoms, 288 k-points, 2,304-point k-mesh for the density of states): 14 s on 4 vCPUs (AMD EPYC).", "r²SCAN+SOC single point with density of states (6 atoms, 288 k-points, 2,304-point k-mesh for the density of states): 22 s on 16 vCPUs (AMD EPYC).", "Together these used 26 vCPU-minutes."]}}